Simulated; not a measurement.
{"formula": "Tl2PbBe2F8", "space_group": "R-3m", "property": "refractive index and optical absorption", "method": {"name": "r²SCAN+rVV10 by independent particles, moved to HSE06's gap, without excitons, local fields, phonons or spin–orbit coupling", "program": "dft", "known_error": "In our tests on 54 crystals with direct gaps over 1.2 eV, it missed the refractive index measured below the gap by 3% on average, while Abbe numbers were about a quarter too high, and absorption near the edge was often only half the measured."}, "notes": ["Local fields would lower the index and the absorption most for light polarised perpendicular to its layers. In our tests on four layered semiconductors, that index less the one within the layers was 0.2 to 0.6 too high, so a large birefringence may be half the real one, and a small one many times too small or of the wrong sign. If p, d or f levels of Tl and Pb form a band edge, spin–orbit coupling mixes them, which can brighten a weak or forbidden transition, though not one that parity forbids.", "The onsets share the error of HSE06's gap. In our tests on ten halides of Tl or Pb, HSE06 without spin–orbit coupling missed the measured gap by 0.3 eV on average, either way.", "In our tests on five halides of Tl or Pb, HSE06's gap with the coupling was 0.4 to 1.0 eV narrower than the measured one.", "Coordinates of k are in the reciprocal axes of the conventional cell.", "The remaining notes are on the crystal's structure and ground state.", "Without spin–orbit coupling, the gap in r²SCAN+rVV10 of a halide of Tl or Pb is typically about 10% too narrow.", "With spin–orbit coupling a gap in r²SCAN+rVV10 is usually too narrow, so it needn't be nearer the real one than the gap without."], "caution": "Some of these results are doubtful; see the notes after them.", "values": {"refractive_index_at_long_wavelengths": 1.76, "electronic_permittivity": 3.09, "refractive_index_at_589_nm": 1.79, "refractive_index_at_589_nm_by_polarisation": {"across c": 1.8, "along c": 1.77}, "birefringence_at_long_wavelengths": 0.019, "birefringence_at_589_nm": 0.025, "abbe_number": 35, "onset_of_direct_absorption_at_1_per_μm_eV": 5.9, "onset_above_band_gap_eV": 0.24, "onset_of_direct_absorption_at_10_per_μm_eV": 5.91, "direct_absorption_at_589_nm_per_μm": 0, "efficiency_of_an_ideal_solar_cell_0.5_μm_thick_by_direct_absorption_percent": 0.0}, "structure": {"cell": {"a": 5.449, "c": 21.794}, "sites": [["Tl", "6c", 0, 0, 0.205], ["Pb", "3a", 0, 0, 0], ["Be", "6c", 0, 0, 0.3952], ["F", "6c", 0, 0, 0.3245], ["F", "18h", 0.1546, 0.8454, 0.5807]], "relaxed_in": "r²SCAN+rVV10", "starting_structure": "a calculated one, made by putting other elements into a structure from the Materials Project or the Crystallography Open Database and relaxing it with the learned potential PET-OMat"}, "ground_state": {"method": "r²SCAN+rVV10", "program": "dft", "energy_above_hull_meV_per_atom": 0, "magnetic_order": "none"}, "notes_on_the_results": {"notes": ["Every transition is moved up by 0.76 eV, which makes the least direct gap 5.90 eV, as in HSE06. The band gap in HSE06 is 5.66 eV, and without phonons nothing is absorbed between the two.", "The transition across r²SCAN+rVV10's least direct gap, at a point near k = (0.32, 0.35, 0.59), is weak: its Kane energy 2|p|²/m is 0.76 eV, as a mean over polarisations (1.0 across c and 0.21 along c). The first transition at that point whose mean Kane energy is 1 eV or more lies 0.13 eV higher. But absorption is strong just above that gap, so the transition across the least direct gap doesn't describe the edge.", "Up to 13 eV, the mean ε₂, smoothed by 0.1 eV, has peaks of 5.3 at 7.0 eV, 4.5 at 8.0 eV, 2.9 at 9.4 eV and 1.3 at 12.3 eV.", "Spin–orbit coupling, which is left out, narrows the least direct gap by 0.34 eV, and may move the onsets by as much."]}, "run_times": {"this_property": ["HSE06 single point with band energies (13 atoms, 36 k-points, bands at 5 k-points): 13 s on 16 vCPUs (AMD EPYC).", "r²SCAN+rVV10 single point with independent-particle optics (13 atoms, 108 k-points, 91 bands, k·p interpolation between the k-points): 34 s on 4 vCPUs (Intel Xeon).", "r²SCAN+rVV10 single point with independent-particle optics (13 atoms, 108 k-points, 1 k-point for the optics, 26 empty bands): 20 s on 4 vCPUs (Intel Xeon).", "Together these used 7.1 vCPU-minutes."]}}